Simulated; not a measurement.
{"formula": "MnRh5Ga4", "space_group": "P4/mmm", "property": "magnetocrystalline anisotropy and orbital moments", "method": {"name": "r²SCAN with spin–orbit coupling, in the projected form, by second variation, summed by tetrahedra", "program": "dft", "known_error": "On 20 ferromagnetic metals in our tests, given their measured structures and orders, it had the measured easy direction for 16 and the anisotropy constant within a factor of two for 10, but another order can reverse its sign. r²SCAN has no unique form for spins that can tilt. On 60 random magnets with small cells, in the DFT code but with smearing, older PAW data and coarser k-meshes, the spin–orbit part in its multicollinear form, which we trust less, differed from the projected form's by a median of 21%, and had the other sign for 6. In the projected form, second variation came within 10% of self-consistent runs for 56 of the 58 of those that had both."}, "notes": ["The anisotropy is for 0 K, and includes the dipolar energy. We haven't tested the orbital moments against measurements.", "An element's sites are numbered as they come in the structure.", "The remaining notes are on the crystal's structure and ground state.", "r²SCAN can give a metal moments that are too large, or that the real one lacks, and can choose the wrong order."], "caution": "Some of these results are doubtful; see the notes after them.", "structure": {"cell": {"a": 3.012, "c": 15.033}, "sites": [["Mn", "1a", 0, 0, 0], ["Rh", "1d", 0.5, 0.5, 0.5], ["Rh", "2h", 0.5, 0.5, 0.1057], ["Rh", "2h", 0.5, 0.5, 0.3025], ["Ga", "2g", 0, 0, 0.1981], ["Ga", "2g", 0, 0, 0.3997]], "relaxed_in": "r²SCAN", "starting_structure": "a calculated one from the Alexandria database"}, "values": {"anisotropy_constant_MJ_per_m3": -0.032, "anisotropy_energy_meV_per_magnetic_atom": -0.027, "easy_plane_at_right_angles_to": "c", "direction_is_clear_of_the_k_point_error": false, "spin_magnetisation_T": 0.4, "orbital_moments_μB": {"spins along c": {"Mn": 0.018, "Rh2": 0.008}, "spins along a": {"Mn": 0.018, "Rh2": 0.01}}}, "ground_state": {"method": "r²SCAN", "program": "dft", "energy_above_hull_meV_per_atom": 30, "magnetic_order": "ferromagnetic"}, "notes_on_the_results": {"notes": ["Spin–orbit coupling is added to the collinear state by second variation. In r²SCAN the spin moments within atomic spheres are Mn 4.00, Rh2 0.35 μB. The magnetic atoms are taken to be those of Mn.", "The spins come out lying in the plane at right angles to c. Along c they cost 0.0273 meV per magnetic atom more, so K = −0.0321 MJ/m³, to within about 0.0268 from the k-points and how they are summed. K is too near its error, so which direction is easier isn't settled.", "In meV per magnetic atom, the energy along a less that along c is made of +0.186 from spin–orbit coupling in second variation with smearing, −0.022 from removing the smearing and −0.192 from the dipolar fields between the atoms (without a sample's shape). Half the change in each element's spin–orbit energy is Mn +0.028, Rh +0.156, Ga +0.015. That splits what two elements cause together equally between them, and would add up to the first part if second order were exact.", "Orbital moments are means over a site's atoms, projected on orthogonalised (Löwdin) atomic orbitals, in second variation, and positive where parallel to the atom's spin.", "The anisotropy field 2|K|/M would be 0.201 T, but no field, magnetic hardness or energy product is given as a value, since K's sign isn't settled.", "The dipolar part is summed over the spin density of the run without spin–orbit coupling. It leaves out each atom's field on itself, taking an atom to be all the points that lie nearest to it. With touching spheres as the atoms, it would be −0.191 meV per magnetic atom, in place of −0.192.", "In its projected form, r²SCAN sees the spin density only along the direction that is being tested, so a tilt of the spins away from that direction has no exchange field.", "The finest k-mesh has 2,304 points. The directions' energies are summed on it by tetrahedra, which have no smearing but converge more slowly with the k-mesh. The density, the spin and orbital moments and the elements' shares have a Gaussian smearing of 0.1 eV. The PAW data and the cutoff, of 528 eV, are the defaults of the DFT code."]}, "run_times": {"this_property": ["r²SCAN single point (10 atoms, 288 k-points, spin-polarised): 19 s on 4 vCPUs (Intel Xeon).", "NumPy and SciPy, dipolar sum over the spin density: 7 s on 4 vCPUs (Intel Xeon).", "r²SCAN single point with force-theorem magnetic anisotropy, continued from the converged state (10 atoms, 288 k-points, 2,304-point k-mesh for the non-self-consistent bands, spin-polarised): 3.1 min on 4 vCPUs (Intel Xeon).", "Together these used 14 vCPU-minutes."]}}